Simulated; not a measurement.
{"formula": "Sc2V2O7", "space_group": "Fd-3m", "property": "dielectric response", "method": {"name": "r²SCAN+U (U = 1 eV on V) finite displacements for the vibrations and the Born charges, by forces and Berry phases, and HSE06 perturbation theory for the electronic permittivity, at 0 K, in its magnetic order", "program": "dft", "known_error": "In our tests of this method on magnetic insulators in which HSE06 gave a value, most of them with a U, the electronic permittivity was typically 5% from the measured one (12 crystals, whose mean errors reached 10%), and the static one typically 7% (15, many measured at room temperature, whose mean errors reached 21%)."}, "notes": ["Perturbation theory here doesn't take r²SCAN with spin, so the electronic permittivity is HSE06's, on the same structure.", "The indices and the reflectance, at normal incidence, hold well below the gap and above the vibrations, and the polarisability is by Clausius and Mossotti's relation.", "Tensors have x along a and y in the plane of a and b, and a Born tensor is that of the atom at its site's listed position, with a row for each direction of the field. An element's sites are numbered in the structure's order.", "The listed frequencies are harmonic, at Γ and transverse, with each degenerate set given once, and a negative one is imaginary. Stability away from Γ wasn't calculated.", "The remaining notes are on the crystal's structure and ground state.", "r²SCAN+U can choose the wrong magnetic order, or give one to a crystal that really has none.", "A U can give moments to a compound with one d electron that really has none, as it does the metal SrVO₃, and VO₂, whose ions really pair."], "caution": "Some of these results are doubtful; see the notes after them.", "values": {"static_permittivity": null, "electronic_permittivity": 5.81, "ionic_permittivity": null, "refractive_index": 2.41, "principal_refractive_indices": [2.411, 2.411, 2.411], "birefringence": 0.0, "reflectance_below_the_gap": 0.171, "electronic_polarisability_Å3_per_formula_unit": 16.7, "static_permittivity_tensor": null, "electronic_permittivity_tensor": [[5.81, 0, 0], [0, 5.81, 0], [0, 0, 5.81]], "born_charges_e": [{"site": "Sc", "mean": 4.05, "tensor": [[4.05, 0.04, 0.04], [0.04, 4.05, 0.04], [0.04, 0.04, 4.05]]}, {"site": "V", "mean": 6.58, "tensor": [[6.58, -0.44, -0.44], [-0.44, 6.58, -0.44], [-0.44, -0.44, 6.58]]}, {"site": "O1", "mean": -2.73}, {"site": "O2", "mean": -3.09, "tensor": [[-2.36, 0, 0], [0, -3.45, -1.32], [0, -1.32, -3.45]]}], "infrared_active_frequencies_cm-1": [-28, 88, 200, 278, 389, 438, 589], "permittivity_that_each_adds": null, "other_optical_frequencies_cm-1": [-77, 92, 115, 192, 210, 294, 301, 312, 329, 405, 428, 502, 516, 526, 528, 567, 670, 809], "highest_polar_longitudinal_frequency_cm-1": 793}, "structure": {"origin_choice": 2, "cell": {"a": 9.694}, "sites": [["Sc", "16c", 0, 0, 0], ["V", "16d", 0.5, 0.5, 0.5], ["O", "8a", 0.125, 0.125, 0.125], ["O", "48f", 0.4128, 0.125, 0.125]], "relaxed_in": "r²SCAN+U (U = 1 eV on V)", "starting_structure": "a calculated one from the Alexandria database"}, "ground_state": {"method": "r²SCAN+U", "program": "dft", "energy_above_hull_meV_per_atom": 56, "magnetic_order": "ferromagnetic"}, "notes_on_the_results": {"notes": ["The static permittivity is too unsure to count as a result. A vibration at Γ is imaginary, at 77i cm⁻¹, so in r²SCAN+U the crystal would distort, unless zero-point motion or heat holds it. The ions' response holds only at a minimum. Moving the atoms along the vibration at 77i cm⁻¹ would lower the space group to I-42d, R32 or Ima2, or further, depending on how its components are combined. From the electrons and the real vibrations alone, the static permittivity would be 34.0. That leaves out a polar vibration that came out imaginary or at zero, so a real crystal's value may be far higher for a field along that vibration's dipole.", "The lowest optical vibration's kinetic energy is 96% Sc, and the highest one's 100% O.", "Where the gap without exact exchange is narrow or closed, as it is here, HSE06's electronic permittivity can be far off.", "The structure's symmetry forbids piezoelectricity.", "For comparison, the crystal was relaxed again and calculated wholly in PBEsol, with a U of 2.4 eV on V. Its volume there is 1.0% smaller. Its gap on the k-mesh is then 0.72 eV. That gives a mean electronic permittivity of 7.58 and no firm static one, with the lowest vibration at 81i cm⁻¹. That relaxation, and any run in PBEsol with phonons or Berry phases, count in this record's times, but not in its values.", "The remaining notes are on the crystal's structure and ground state.", "Another structure of this formula, one from the Materials Project in space group C2/m, lies 38 meV per atom below the crystal.", "The gap depends on the magnetic order: on the k-points of the final runs in r²SCAN+U, an order with opposed spins at +5.1 meV per V has a gap about 0.4 eV wider than the given order's."]}, "run_times": {"this_property": ["r²SCAN+U finite-difference Γ-point phonons with their ground state (22 atoms, 5×5×5 k-mesh, spin-polarised): 2.5 min on 16 vCPUs (AMD EPYC).", "r²SCAN+U single point with Berry-phase polarisation (22 atoms, 6×6×6 k-mesh, spin-polarised): 28 s on 4 vCPUs (AMD EPYC).", "r²SCAN+U single point with Berry-phase polarisation, 6 runs (22 atoms, 6×6×6 k-mesh, spin-polarised): 33 to 73 s each on 16 vCPUs (AMD EPYC), summing to 4.4 min.", "HSE06 single point (22 atoms, 4×4×4 k-mesh, spin-polarised): 1.8 min on 16 vCPUs (AMD EPYC).", "HSE06 DFPT permittivity and Born charges with their ground state (22 atoms, 4×4×4 k-mesh, further k-points of its own for the field's response, spin-polarised): 4.3 min on 32 vCPUs (AMD EPYC).", "PBEsol+U single point, 5 runs (22 atoms, spin-polarised): from 8 s (3×3×3 k-mesh, light settings) to 16 s (6×6×6 k-mesh) on 4 vCPUs (AMD EPYC), summing to 54 s.", "PBEsol+U search for the lowest filling of the orbitals, 2 runs (22 atoms, 16 k-points, spin-polarised, light settings): 5 to 40 s each on 4 vCPUs (AMD EPYC).", "PBEsol+U relaxation (22 atoms, 5×5×5 k-mesh, spin-polarised, 5 steps): 10 s on 16 vCPUs (AMD EPYC).", "PBEsol+U single point with band energies (22 atoms, 6×6×6 k-mesh, bands at 29 k-points, spin-polarised): 10 s on 16 vCPUs (AMD EPYC).", "PBEsol+U single point with band energies (22 atoms, 6×6×6 k-mesh, bands at 5 k-points, spin-polarised): 16 s on 4 vCPUs (AMD EPYC).", "PBEsol+U DFPT Γ-point phonons, permittivity and Born charges with their ground state (22 atoms, 5×5×5 k-mesh, further k-points of its own for the field's response, spin-polarised): 2.0 min on 16 vCPUs (AMD EPYC).", "Together these used 5.4 vCPU-hours."]}}